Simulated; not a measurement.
{"formula": "BaIrAl2", "space_group": "R3m", "property": "electric field gradients and quadrupole couplings", "method": {"name": "r²SCAN", "program": "dft", "known_error": "These runs use's own PAW data, which differ from the ground state's."}, "notes": ["The gradients are for atoms at rest. Vzz is the tensor's principal value of largest size. A coupling is the size of eQVzz/h, for the isotope's tabulated quadrupole moment Q (Stone, IAEA, INDC(NDS)-0833, 2021). A site's number counts its element's sites in the structure's order.", "Spin–orbit coupling is left out, which can move the gradients at and beside Ir. In our tests it moved some heavy elements' by next to nothing, and Bi's in Bi₂Se₃ by over half."], "caution": "Some of these results are doubtful; see the notes after them.", "values": {"sites": {"Ba": {"Vzz_1e21_V_per_m2": -22.1, "asymmetry": 0.0, "isotope": "137Ba", "quadrupole_coupling_size_MHz": 126, "highest_NQR_line_MHz": 63.1}, "Ir": {"Vzz_1e21_V_per_m2": 28.7, "asymmetry": 0.0, "Vzz_axis": "along c", "isotope": "191Ir", "quadrupole_coupling_size_MHz": 566, "highest_NQR_line_MHz": 283}, "Al1": {"Vzz_1e21_V_per_m2": 5.61, "asymmetry": 0.0, "isotope": "27Al", "quadrupole_coupling_size_MHz": 19.9, "highest_NQR_line_MHz": 5.97}, "Al2": {"Vzz_1e21_V_per_m2": 4.07, "asymmetry": 0.0, "isotope": "27Al", "quadrupole_coupling_size_MHz": 14.4, "highest_NQR_line_MHz": 4.32}}}, "structure": {"cell": {"a": 4.378, "c": 18.086}, "sites": [["Ba", "3a", 0, 0, 0], ["Ir", "3a", 0, 0, 0.1798], ["Al", "3a", 0, 0, 0.52], ["Al", "3a", 0, 0, 0.8144]], "relaxed_in": "r²SCAN", "starting_structure": "a calculated one from the Alexandria database"}, "ground_state": {"method": "r²SCAN", "program": "dft", "energy_above_hull_meV_per_atom": 54, "magnetic_order": "none"}, "notes_on_the_results": {"notes": ["By Löwdin's projections in the DFT code, Ir's d orbitals hold 8.25 electrons, and dxy + dx²−y² − (dxz + dyz)/2 − dz² is −0.14, with z along the axis of Vzz. These counts move charge from anions to cations, so they compare only between sites with like neighbours, and to about 0.03 electron. A positive imbalance makes Vzz more positive, but uneven p orbitals, which aren't counted, often outweigh it.", "The gradient at Ir is less sure than the known error says.", "At Ba, Al1 and Al2, a coarser mesh of k-points may change the gradient by up to a quarter, or by 0.04 × 10²¹ V/m² where it is small.", "The remaining notes are on the crystal's structure and ground state.", "The crystal lies 54 meV per atom above another structure of this formula, one built by analogy with a form of BaIrIn₂, in space group Cmcm."]}, "run_times": {"this_property": ["r²SCAN single point with electric field gradients (4 atoms, 10,976 k-points): 2.5 min on 4 vCPUs (Intel Xeon).", "r²SCAN single point with electric field gradients on a coarser k-mesh as a check (4 atoms, 5,324 k-points): 29 s on 4 vCPUs (Intel Xeon).", "r²SCAN single point (4 atoms, 2,560 k-points): 38 s on 4 vCPUs (Intel Xeon).", "Together these used 14 vCPU-minutes."]}}